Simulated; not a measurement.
{"formula": "Pd(BF4)F", "space_group": "P4/n", "property": "band gap", "method": {"name": "HSE06, without phonons or spin–orbit coupling", "program": "dft", "known_error": "In our one test on a magnet of a 4d or 5d metal HSE06's gap was about 2 eV wider than the measured one, and in 44 magnetic insulators of 3d metals it missed by 0.7 eV on average."}, "notes": ["Whether the gap is direct is judged in the zone of the magnetic cell, which is twice as large as the crystal's primitive cell and folds its bands.", "Excitations within a partly filled d shell can absorb light far below this gap.", "The remaining notes are on the crystal's structure and ground state.", "r²SCAN can choose the wrong magnetic order, or give one to a crystal that really has none."], "structure": {"origin_choice": 2, "cell": {"a": 6.504, "c": 4.145}, "sites": [["Pd", "2c", 0.25, 0.25, 0.183], ["B", "2a", 0.25, 0.75, 0], ["F", "2c", 0.25, 0.25, 0.6833], ["F", "8g", 0.0876, 0.6827, 0.8041]], "relaxed_in": "r²SCAN", "starting_structure": "a calculated one, made by putting other elements into a structure from the Materials Project or the Crystallography Open Database and relaxing it with the learned potential PET-OMat"}, "values": {"band_gap_eV": 3.35, "gap_type": "direct", "least_direct_gap_eV": 3.35}, "ground_state": {"method": "r²SCAN", "program": "dft", "energy_above_hull_meV_per_atom": 0, "band_gap_eV": 1.53, "magnetic_order": "antiferromagnetic"}, "run_times": {"this_property": ["HSE06 single point with band energies (28 atoms, 3×3×3 k-mesh, bands at 7 k-points, spin-polarised): 93 s on 16 vCPUs (AMD EPYC)."]}}